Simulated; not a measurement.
{"formula": "Pb2VO2(SeO3)2Cl", "space_group": "P2_1", "property": "relaxed structure and ground state", "method": {"name": "PBE+U (U = 2.4 eV on V)", "program": "dft", "in_general": "The crystal is relaxed with density functional theory in a plane-wave PAW code, using PBE+U, with spin. That is PBE, a GGA functional, with Dudarev's U of 2.4 eV on V, 2.8 eV on Cr, 3.9 eV on Mn, 3.5 eV on Fe, 3.32 eV on Co, 6.2 eV on Ni, 4.38 eV on Mo and 6.2 eV on W. DFT starts from a learned potential's guess (PET-MAD or PET-OMat) where that lies near the starting structure, and from the starting structure too where the guess goes far. A few collinear magnetic orders are tried wherever a moment survives, and the relaxation keeps the starting symmetry unless such an order, or an order of the orbitals, lowers it. All this is at 0 K, for perfectly ordered crystals, without zero-point energy, spin–orbit coupling or long-range dispersion forces. Each U acts on the metal's d orbitals, made orthogonal to its neighbours' orbitals. The values are those that Wang et al. use (2021, Sci. Rep. 11, 15496), but we refitted V's, Cr's and Fe's to measured enthalpies, since theirs act on other orbitals and are too strong on these. With a U the d electrons can settle in several states. So where a magnetic ion's electrons have a choice of orbitals, or a magnet has little or no gap, the DFT code searches for the lowest state within the cell. Where its orbitals have less symmetry than the crystal, the atoms are free to follow.", "caveats": ["Spin–orbit coupling, which is left out, may narrow this gap. In our tests on 186 insulators with lead, pooled over methods from PBE and r²SCAN to hybrids and G₀W₀, it took 0.3 eV off the gap in the median, and up to 1.4.", "The reference energies of O₂, F₂, Cl₂ and each metal with a U, and most values of U, were fitted to measured formation enthalpies, which may have included this crystal's."]}, "values": {"volume_Å3_per_atom": 16.78, "density_g_per_cm3": 5.56, "formation_energy_eV_per_atom": -1.574, "band_gap_eV": 1.71, "least_direct_gap_eV": 1.77, "magnetic_order": "none"}, "structure": {"cell": {"a": 8.601, "b": 5.367, "c": 11.022, "beta": 112.55}, "sites": [["Pb", "2a", 0.1757, 0, 0.1905], ["Pb", "2a", 0.303, 0.4582, 0.4989], ["V", "2a", 0.353, 0.4769, 0.942], ["Se", "2a", 0.1301, 0.9618, 0.8091], ["Se", "2a", 0.4884, 0.4492, 0.2721], ["Cl", "2a", 0.1363, 0.9419, 0.4478], ["O", "2a", 0.0812, 0.4083, 0.2555], ["O", "2a", 0.1346, 0.2352, 0.8925], ["O", "2a", 0.1872, 0.7372, 0.9383], ["O", "2a", 0.3269, 0.3787, 0.1263], ["O", "2a", 0.332, 0.5181, 0.79], ["O", "2a", 0.4193, 0.7051, 0.3323], ["O", "2a", 0.4398, 0.2248, 0.3679], ["O", "2a", 0.4742, 0.1582, 0.9677]], "relaxed_in": "PBE+U (U = 2.4 eV on V)", "starting_structure": "a measured one from the Crystallography Open Database", "before_relaxation": {"space_group": "P2_1", "cell": {"a": 8.333, "b": 5.317, "c": 10.71, "beta": 111.7}, "sites": [["Pb", "2a", 0.1767, 0, 0.1829], ["Pb", "2a", 0.2927, 0.458, 0.5025], ["V", "2a", 0.3467, 0.4774, 0.9432], ["Se", "2a", 0.125, 0.9668, 0.808], ["Se", "2a", 0.4919, 0.4532, 0.2748], ["Cl", "2a", 0.1195, 0.9442, 0.4466], ["O", "2a", 0.0885, 0.4186, 0.2591], ["O", "2a", 0.1312, 0.2324, 0.8981], ["O", "2a", 0.174, 0.7419, 0.9349], ["O", "2a", 0.3269, 0.3834, 0.1282], ["O", "2a", 0.3293, 0.5123, 0.7878], ["O", "2a", 0.424, 0.7131, 0.3324], ["O", "2a", 0.4433, 0.233, 0.3738], ["O", "2a", 0.4784, 0.1561, 0.9692]]}}, "measured": ["Measured at an unlisted temperature: a = 8.333 Å, b = 5.317 Å, c = 10.710 Å and β = 111.70° (Cao et al., Inorganic Chemistry, 2014; COD 4340646). The relaxed volume is 6.6% larger. In the measured cell, the relaxed fractional coordinates put every atom within 0.14 Å of its measured place."], "notes_on_the_results": {"notes": ["Relaxed Pb₂VO₂(SeO₃)₂Cl: space group P2_1, 28 atoms in the primitive cell, 16.78 Å³ per atom, 5.56 g/cm³", "Neighbours: Pb1 has 5 O at 2.53 to 2.85 Å and 1 Cl at 3.00 Å [2 more O at 3.15 to 3.16 Å]. Pb2 has 5 O at 2.52 to 2.76 Å and 2 Cl at 2.91 and 3.07 Å [1 more O at 3.14 Å]. V has 6 O (2 at 1.63 to 1.74 and 4 at 1.97 to 2.19 Å, the nearest two 104° apart) [VO₆ octahedron, uneven bonds, angles 73 to 104°]. Se1 and Se2 have 3 O at 1.70 to 1.79 Å [SeO₃ trigonal pyramid]. Cl has 3 Pb (1 at 2.91, 1 at 3.00 and 1 at 3.07 Å). O1 has 1 Se at 1.70 Å and 2 Pb at 2.53 and 2.64 Å. O2 and O4 have 1 Se at 1.71 to 1.72 Å, 1 V at 2.17 to 2.19 Å (Se–O–V 119°) and 1 Pb at 2.65 to 2.85 Å. O3 has 1 Se at 1.79 Å and 1 V at 1.99 Å (Se–O–V 118°). O5 has 1 V at 1.63 Å. O6 and O7 have 1 Se at 1.73 to 1.76 Å and 3 Pb at 2.52 to 2.76 Å. O8 has 2 V at 1.74 and 1.97 Å (149° apart). The shortest V–V distance is 3.57 Å and Pb–Pb 3.99 Å.", "DFT ends in this structure both from the starting structure and from a learned potential's guess.", "Formation energy: −1.574 eV per atom, from fcc Pb (space group Fm-3m), V's fitted energy, trigonal Se (space group P3_121), Cl₂'s fitted energy and O₂'s fitted energy.", "Magnetism: no moments survive from a start with parallel spins.", "Occupations of the d shells' natural orbitals, out of 1 for each spin, with U = 2.4 eV on V: V, 0.39, 0.34, 0.32, 0.30, 0.24 in both spins.", "Band gap (PBE+U): 1.71 eV, indirect, from a point near k = (0, 0.33, 0.5) to Γ. The least direct gap is 1.77 eV, at the zone-boundary point k = (0, 0, 0.5). Spin–orbit coupling, which is left out, may narrow this gap. In our tests on 186 insulators with lead, pooled over methods from PBE and r²SCAN to hybrids and G₀W₀, it took 0.3 eV off the gap in the median, and up to 1.4. Here k is in the reciprocal axes of the conventional cell."]}, "run_times": {"this_calculation": ["The learned potential PET-OMat, first guess at the structure, which DFT may not use (28 atoms): 10 s on 4 vCPUs (Intel Xeon).", "PBE+U single point, 2 runs (28 atoms, 24 k-points, spin-polarised): 30 to 31 s each on 4 vCPUs (AMD EPYC).", "PBE+U relaxation, 2 runs (28 atoms): 29 s (96 k-points, 2 steps) and 34 s (24 k-points, 14 steps) on 16 vCPUs (AMD EPYC).", "PBE+U relaxation, 2 runs (28 atoms, 12 k-points): 25 s (6 steps) and 32 s (10 steps) on 4 vCPUs (AMD EPYC).", "PBE+U single point with band energies, 2 runs (28 atoms, 96 k-points): 27 s (bands at 58 k-points) and 29 s (bands at 20 k-points) on 16 vCPUs (AMD EPYC).", "Together these used 40 vCPU-minutes."]}}